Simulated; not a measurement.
{"formula": "CaLaPd4Ga2", "space_group": "P-6m2", "property": "Bader charges", "method": {"name": "r²SCAN, with Bader's analysis of the density", "program": "our DFT code", "known_error": "In our tests on over 100 crystals, our DFT code's and VASP's mean charges of an element differed by 0.01 e in the median, and by about 0.3 e at most, in perchlorates, where our DFT code's match a calculation with all the electrons."}, "notes": ["A Bader charge is not an oxidation state: in a salt it's usually smaller, and in an alloy it also counts how the atoms share the space.", "Our own script averages the atoms' charges, and gives any maximum of the density on a bond between two like atoms of a non-metal or metalloid to those atoms.", "Electrons between the atoms, as in an electride, count as an atom's unless the density has a maximum there."], "structure": {"cell": {"a": 4.387, "c": 9.578}, "sites": [["Ca", "1a", 0, 0, 0], ["La", "1d", "1/3", "2/3", 0.5], ["Pd", "2g", 0, 0, 0.3128], ["Pd", "2h", "1/3", "2/3", 0.1803], ["Ga", "2i", "2/3", "1/3", 0.2424]], "relaxed_in": "r²SCAN", "starting_structure": "a calculated one from the Open Quantum Materials Database"}, "values": {"mean_charges_e": {"Ca": 1.4, "La": 1.56, "Pd": -0.85, "Ga": 0.22}, "mean_basin_volumes_Å3": {"Ca": 13.7, "La": 22.0, "Pd": 22.2, "Ga": 17.5}}, "ground_state": {"method": "r²SCAN", "program": "our DFT code", "energy_above_hull_meV_per_atom": 46, "magnetic_order": "none"}, "run_times": {"this_property": ["Our DFT code, r²SCAN single point with Bader charges (8 atoms, 726 k-points): 31 s on 4 vCPUs (AMD EPYC)."]}}